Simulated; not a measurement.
{"material": "amorphous La₄₆Hf₃₆Si₁₈ oxide", "nominal_atomic_percent": {"Hf": 13.0, "La": 16.61, "O": 63.9, "Si": 6.5}, "how_its_cells_were_made": "The learned potential PET-MAD-S 1.6 cooled 6 melts of about 99 atoms (starting temperature 4200 to 4500 K) at 92 to 99 K/ps, with its pressure corrected to DFT's, to 45% of their starting temperature, and then to 300 K in a few ps. VASP, in r²SCAN+rVV10 without spin, then relaxed each glass's atoms and volume at 0 K. Springs kept the hot anions from pairing. So fast a quench leaves more disorder than a real glass has, and the composition may really crystallise or unmix.", "cell": "Number 2 of 6. One cell's values scatter about the glass's.", "atoms_in_the_cell": {"Hf": 13, "La": 16, "O": 64, "Si": 7}, "structure": {"method": "A learned potential's quench, last relaxed in r²SCAN+rVV10 by our DFT code.", "cubic_cell_side_angstrom": 11.098, "positions_angstrom": {"Hf": [[2.16, 0.18, 10.55], [7.62, 0.99, 2.58], [3.37, 8.3, 9.11], [2.88, 4.8, 2.44], [8.01, 4.22, 3.24], [3.35, 3.11, 10.94], [4.88, 2.57, 8.09], [2.73, 8.74, 1.28], [0.87, 6.35, 10.67], [0.88, 7.72, 7.14], [6.42, 4.07, 0.48], [5.21, 6.81, 1.18], [10.75, 9.34, 9.73]], "La": [[8.28, 3.23, 8.78], [8.36, 6.74, 9.63], [6.58, 6.21, 6.01], [8.42, 8.97, 1.48], [0.08, 2.56, 4.86], [1.07, 3.69, 8.5], [5.63, 0.04, 10.32], [11.04, 3.3, 1.0], [7.26, 1.33, 5.76], [2.48, 11.01, 6.64], [10.93, 6.59, 3.4], [5.96, 9.54, 3.95], [3.16, 7.99, 4.76], [9.1, 9.07, 5.67], [3.53, 1.07, 2.96], [0.31, 10.55, 3.28]], "O": [[8.07, 10.59, 3.89], [1.57, 9.98, 9.0], [0.11, 0.01, 10.91], [9.42, 1.94, 10.54], [5.98, 4.51, 7.98], [0.65, 1.41, 7.3], [10.17, 0.24, 5.5], [2.1, 10.67, 1.53], [7.47, 7.8, 4.54], [6.69, 10.86, 1.27], [1.77, 0.92, 4.57], [8.9, 10.27, 10.42], [6.6, 1.63, 8.14], [9.75, 4.72, 2.43], [8.83, 5.16, 4.91], [5.89, 0.99, 3.69], [1.86, 4.6, 10.6], [2.32, 3.02, 1.62], [1.95, 6.25, 6.2], [5.52, 2.74, 10.28], [3.66, 9.78, 10.59], [1.71, 4.75, 4.19], [9.36, 0.27, 1.6], [4.01, 3.33, 3.62], [10.05, 10.49, 8.01], [8.51, 5.46, 7.47], [1.69, 8.32, 2.95], [7.3, 7.97, 7.62], [8.02, 4.56, 10.56], [6.83, 7.76, 0.44], [4.48, 6.74, 8.31], [6.71, 5.4, 2.04], [1.76, 6.95, 8.92], [6.8, 10.22, 6.39], [1.2, 5.78, 1.63], [1.19, 8.44, 11.05], [3.56, 7.23, 0.03], [3.82, 1.17, 0.38], [9.2, 1.86, 7.17], [5.7, 5.7, 10.34], [2.23, 3.5, 6.47], [0.78, 9.07, 5.64], [3.69, 1.11, 8.63], [10.57, 5.22, 9.78], [4.88, 2.43, 6.04], [10.37, 7.94, 8.35], [9.98, 8.61, 3.25], [4.37, 4.51, 1.0], [8.52, 2.38, 4.01], [9.88, 7.8, 11.02], [10.39, 6.83, 5.95], [4.63, 8.63, 2.1], [1.65, 2.1, 10.18], [4.05, 6.32, 2.95], [4.13, 5.01, 5.55], [0.04, 1.92, 2.72], [5.24, 8.21, 6.02], [3.76, 4.16, 9.01], [3.75, 10.21, 4.62], [10.7, 4.28, 6.64], [5.16, 9.45, 8.47], [6.41, 4.07, 4.71], [2.78, 8.66, 7.18], [7.39, 2.84, 1.73]], "Si": [[4.87, 3.64, 4.92], [2.46, 4.84, 5.66], [10.31, 0.67, 7.1], [9.64, 0.46, 0.0], [9.64, 5.42, 6.3], [4.94, 5.35, 8.95], [6.09, 8.99, 7.21]]}}, "density": {"method": "The volume that VASP's r²SCAN+rVV10 gave after the learned potential's quench.", "known_error": "It was 4% from the measured density (root mean square) in 45 oxide glasses and dense films.", "g_per_cm3": 7.0}, "thermal_conductivity": {"method": "Calculated by the harmonic theory of Allen and Feldman, in r²SCAN+rVV10 without spin, by our plane-wave PAW DFT code. That relaxed the cell's atoms again at its volume, to 0.003 eV/Å, and found its force constants by perturbation theory, at 500 eV and Γ. They were interpolated to 4×4×4 wavevectors, with the long-ranged forces of the Born charges. A mode's diffusivity sums its couplings to the others by the heat flux, and we gave that sum's delta function a Gaussian's standard deviation of 1 meV, which is four spacings of the lower half of the modes. The modes have Bose–Einstein statistics, and the structure is frozen at every temperature. Anharmonicity, the long free paths of sound waves, any electrons' heat and a film's interfaces are left out.", "known_error": "It usually reads low, and it failed its check on films. For about 55 bulk oxide glasses at room temperature, it gave a median 0.8 of the measured value, and 0.65 to 1.1 for eight in ten. About a quarter of those were measured as diffusivities, which we multiplied by our own heat capacities. For 19 oxide and nitride films the median was 0.8 too, but that range was 0.5 to 1.6, and it predicted the changes between one laboratory's films no better than assuming none. In–Zn and In–Ga–Zn oxides read 0.45 to 0.75, and no oxide of Hf or Zr could be checked. Other temperatures are nearly unchecked, and the cold values can be much lower still, as Si₃N₄'s was at 100 K.", "at_300_k_w_per_m_k": 0.755, "along_x_y_and_z_at_300_k_w_per_m_k": [0.749, 0.753, 0.762], "by_temperature_w_per_m_k": {"100 K": 0.402, "150 K": 0.542, "200 K": 0.64, "250 K": 0.708, "300 K": 0.755, "400 K": 0.811, "500 K": 0.842, "600 K": 0.86}}, "dielectric_response": {"method": "Perturbation theory in r²SCAN+rVV10 by our DFT code, on a shifted 2×2×2 mesh, with the ions' part from the harmonic modes at Γ. One soft mode can dominate that part in a cell.", "known_error": "These weren't themselves checked against measurements. In 356 oxide cells both constants were a median 2% above those of a method in VASP, whose static constant erred by about 25% against measured oxides. That one was 1.6 to 1.8 times too high for five of nine films with much La or Zr, and only 0.4 to 0.6 of the four highest measured constants, those of Nb₂O₅, SrTa₂O₆, LaLuO₃ and a bismuth borate.", "electronic_dielectric_constant": 4.05, "static_dielectric_constant": 23.0, "mean_born_charges_e": {"Hf": 4.81, "La": 4.17, "O": -2.38, "Si": 3.33}}, "run_times": ["r²SCAN+rVV10 relaxation, perturbation theory with a field and Allen–Feldman sums in our DFT code (100 atoms): 819 s on 16 vCPUs (AMD EPYC)."]}